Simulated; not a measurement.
{"formula": "SrRh3", "space_group": "R-3m", "property": "optical response and colour of a metal", "method": {"name": "r²SCAN", "program": "dft", "known_error": "In our tests on 21 metals, its reflectance near 633 nm missed the measured one by 4 percentage points in the median, but by 19 to 28 in copper, TiN and AuAl₂, and in an earlier test by 38 in VN."}, "notes": ["The spectrum is that of independent particles, without local fields or spin–orbit coupling. The free electrons' damping isn't calculated, but taken as 0.1 eV. The transitions between bands are smeared by 0.1 eV, and their lifetimes, which would smooth peaks and dips, are left out.", "A reflectance is a flat surface's at normal incidence, and the colour is that of its mirror reflection in daylight. They and ε are means over polarisations. The film is free-standing and has that mean ε, and the sunlight is AM1.5G. The sphere is far smaller than the wavelength, and a value for a range is a mean over photon energy.", "The lowest plasmon is taken as the first energy at which ε₁ rises through zero with an ε₂ under 2, or under 5 if that zero is sharp. The strongest peak of energy loss can lie far higher. Over 8 eV ε₁ often grazes zero, so the plasmon can be many eV wide, and another zero could have counted. Its energy hasn't been tested against measurement."], "values": {"unscreened_plasma_energy_of_free_electrons_eV": 3.13, "least_unscreened_plasma_energy_over_polarisations_eV": 2.07, "polarisation_of_plasmon_and_onset": "across c", "lowest_plasmon_eV": 9.73, "interband_onset_eV": null, "reflectance_percent": {"450 nm": 61, "550 nm": 68, "633 nm": 68, "650 nm": 68}, "permittivity_at_633_nm": {"ε1": -13, "ε2": 26}, "interband_ε2": {"0.5 eV": 145, "0.75 eV": 67, "1 eV": 53, "1.25 eV": 42, "1.5 eV": 36, "2 eV": 25, "3 eV": 11, "5 eV": 5.6}, "plasmonic_quality_−ε1/ε2_at_633_nm": 0.5, "colour_CIELAB": {"L*": 86, "a*": -2, "b*": 5, "C*": 5}, "sunlight_absorbed_by_an_opaque_piece_percent": 31, "daylight_through_a_10_nm_film_percent": 20, "width_of_hyperbolic_range_eV": 0.0, "absorption_of_a_small_sphere_in_water_um2_per_um3": {"400 to 700 nm": 16, "700 to 1350 nm": 3.5}, "mean_interband_ε2_from_800_to_2500_nm": 60}, "structure": {"cell": {"a": 5.381, "c": 26.221}, "sites": [["Sr", "3a", 0, 0, 0], ["Sr", "6c", 0, 0, 0.1403], ["Rh", "3b", 0, 0, 0.5], ["Rh", "6c", 0, 0, 0.3312], ["Rh", "18h", 0.1628, 0.8372, 0.4128]], "relaxed_in": "r²SCAN", "starting_structure": "a calculated one from the Alexandria database"}, "ground_state": {"method": "r²SCAN", "program": "dft", "energy_above_hull_meV_per_atom": 31, "magnetic_order": "none"}, "notes_on_the_results": {"notes": ["The free electrons' plasma energy is 3.13 eV (3.5 across c and 2.1 along c). The plasmon is given for light polarised across c, where the crystal conducts best. With the transitions between bands, the lowest plasmon lies at 9.73 eV, where that polarisation's ε₁ rises through zero and ε₂, with the free electrons' part, is 1.2.", "For light polarised across c, the ε₂ of the transitions between bands is already over 1 at 0.3 eV, the lowest energy that is looked at, so no onset is given. A clear window, in which it stays under 1 just above the plasmon, is looked for only where the plasmon lies under 5 eV.", "At 633 nm, depending on the polarisation, it reflects 66% across c and 71% along c, a contrast of 5 points.", "The absorption of a small sphere of it in water has no strong, clear peak between 0.5 and 5 eV, but rises to 94 μm² per μm³ by 5 eV. The sphere's plasmon needs ε₁ near −3.5 and a small ε₂.", "From 0.3 eV, the lowest energy that is looked at, to 0.44 eV, ε₁ is negative for one polarisation and positive for another. But to count as hyperbolic it has to be larger in size than ε₂ in both, and no such range is 0.05 eV wide. Within that stretch it comes nearest at 0.36 eV, where ε is −88 + 202i across c and 47 + 219i along c."]}, "run_times": {"this_property": ["r²SCAN single point with independent-particle optics (12 atoms, 256 k-points, 218 bands, k·p interpolation between the k-points): 3.6 min on 4 vCPUs (Intel Xeon)."]}}